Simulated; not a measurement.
{"material": "amorphous Si₇₇Al₁₄Mg₉ oxide", "family": "silicate glasses and oxynitrides", "design": {"base": "Si", "second": "Al", "second_percent": 14, "third": "Mg", "third_percent": 9, "fourth": null, "fourth_percent": 0, "nitrogen": 0}, "nominal_atomic_percent": {"Al": 4.93, "Mg": 3.17, "O": 64.79, "Si": 27.11}, "method": "One cell of this glass, which learned potentials quenched from the melt and DFT then relaxed. One cell's values scatter about the glass's. Springs kept the hot anions from pairing. So fast a quench leaves more disorder than a real glass has, and the composition may really crystallise or unmix. VASP then calculated the cells in r²SCAN+rVV10 at one k-point, without spin. A cell counts as relaxed if no force is over 0.15 eV/Å. A learned potential proposes how the ions follow a strain or a field, and directions in which it slides are pinned. That can leave one cell's modulus a fifth too high. The moduli are Voigt's averages, an upper bound. Neighbours are counted within 1.32 times the cation's usual distance to its three nearest anions, and their means are over the cations. The mean bond length averages each kind of bond's median. The formation energy is from the elements' crystals and molecules, whose runs had their own cutoff and k-meshes, with no correction. The electrons' responses are plain r²SCAN's. The spectrum is of independent electrons on a finer mesh, with the empty bands raised by HSE06's shift. Tauc's line is fitted where α is 30,000 to 200,000 per cm, and no gap is given where it ends well below the cells' lowest transitions. The index is at 633 nm, from ε∞ in a finite field, with that spectrum's dispersion.", "check_against_measurements": {"summary": "Against measurements on dense films and bulk glasses of oxides and oxynitrides, this method's mean error, and its root-mean-square error in a change, were: density 1% low and 5% (45 cases); Young's modulus 18% low and 21% (29 cases); index 1% high and 3% (34 cases); dielectric constant κ 3% low and 37% (76 cases); Tauc gap 13% low and 23% (31 cases, and 1 with no value). Over amorphous materials of all sorts, they were 1% high and 2% for 50 bond lengths, and 1% high and 13% for 53 coordination numbers. No formation energy or thermal conductivity was compared.", "properties": {"density": {"bar": "met", "least_change_taken_as_resolved": "12%"}, "Young's modulus": {"bar": "missed, with an error in a change of 21% (23% among films), against a bar of 11% and 64% for predicting no change", "least_change_taken_as_resolved": "26%"}, "refractive index": {"bar": "missed, with an error in a change of 4.1% among films, against a bar of 3.5% and 19% for predicting no change", "least_change_taken_as_resolved": "7%"}, "dielectric constant κ": {"bar": "missed, with an error in a change of 37% (45% among films), against a bar of 15% and 90% for predicting no change", "least_change_taken_as_resolved": "57%"}, "Tauc gap": {"bar": "missed, with an error in a change of 23%, against a bar of 9% and 39% for predicting no change", "least_change_taken_as_resolved": "26%"}, "mean bond length": {"bar": "missed, with an error in a change of 2.7% among films, against a bar of 2% and 22% for predicting no change", "least_change_taken_as_resolved": "4%"}, "mean coordination number": {"bar": "missed, with an error in a change of 13% (15% among films), against a bar of 10% and 69% for predicting no change", "least_change_taken_as_resolved": "17%"}}}, "atoms_in_the_cell": {"Al": 6, "Mg": 3, "O": 66, "Si": 27}, "density_g_per_cm3": 2.6, "youngs_modulus_gpa": 89.435, "mean_coordination": 4.111, "mean_bond_length_angstrom": 1.692, "formation_energy_ev_per_atom": -2.997, "static_dielectric_constant": 5.345, "refractive_index": 1.547, "tauc_gap_ev": 6.855, "bulk_modulus_gpa": 53.154, "shear_modulus_gpa": 36.666, "electronic_dielectric_constant": 2.365, "hse06_gap_between_levels_at_gamma_ev": 6.174, "failures": [], "structure_from_the_learned_potential": {"cubic_cell_side_angstrom": 10.947, "positions_angstrom": {"Al": [[3.95, 4.718, 4.352], [5.47, 1.184, 8.621], [2.408, 8.563, 0.28], [2.607, 9.802, 8.766], [8.418, 0.732, 2.858], [9.753, 4.15, 7.419]], "Mg": [[6.674, 1.609, 5.013], [2.443, 6.63, 2.225], [6.507, 2.065, 0.707]], "O": [[7.936, 8.438, 4.591], [1.476, 4.624, 6.022], [1.276, 9.196, 9.835], [2.467, 0.406, 8.075], [2.627, 3.053, 7.866], [8.611, 1.616, 4.404], [8.19, 5.296, 4.335], [4.159, 4.938, 9.822], [9.905, 10.713, 3.0], [9.901, 3.522, 5.572], [4.12, 4.141, 5.993], [10.221, 1.09, 6.462], [3.058, 7.253, 10.266], [10.922, 3.226, 0.717], [1.802, 10.531, 3.088], [9.429, 5.809, 6.945], [4.998, 3.444, 0.962], [10.372, 10.411, 8.527], [0.302, 4.04, 8.219], [1.02, 8.027, 1.372], [6.719, 10.697, 5.114], [7.389, 10.101, 2.521], [3.543, 9.817, 10.4], [3.256, 8.511, 2.016], [5.823, 8.593, 0.084], [6.713, 7.698, 2.414], [10.236, 6.368, 0.781], [5.496, 5.455, 3.94], [5.689, 10.473, 9.116], [9.252, 5.589, 9.466], [8.796, 9.799, 6.572], [6.464, 1.359, 2.867], [8.57, 1.901, 1.468], [6.487, 6.088, 6.271], [0.527, 0.846, 1.333], [5.409, 6.088, 0.879], [10.205, 7.849, 8.526], [7.798, 6.89, 0.219], [5.475, 1.76, 6.889], [1.419, 1.852, 9.943], [3.788, 3.31, 3.358], [1.157, 7.301, 5.832], [0.558, 9.778, 6.137], [9.915, 8.962, 10.897], [2.593, 5.908, 4.088], [6.313, 8.657, 6.685], [10.865, 5.696, 4.227], [2.556, 2.393, 1.253], [6.57, 3.582, 5.482], [9.363, 8.191, 2.388], [6.743, 2.003, 9.602], [2.448, 5.741, 8.139], [6.726, 4.447, 10.265], [8.417, 3.384, 8.183], [9.788, 3.672, 3.03], [2.936, 5.002, 1.466], [7.589, 7.208, 8.344], [2.834, 8.953, 4.745], [5.579, 0.103, 0.836], [4.536, 10.363, 3.223], [2.687, 8.756, 7.405], [4.107, 1.765, 9.527], [5.867, 4.013, 8.01], [4.899, 6.969, 8.283], [8.604, 4.387, 0.848], [0.348, 1.605, 4.055]], "Si": [[10.37, 7.937, 1.147], [9.114, 6.68, 8.251], [7.934, 8.558, 3.01], [10.059, 1.89, 5.077], [5.267, 4.755, 10.94], [10.633, 9.109, 9.448], [3.089, 9.567, 3.267], [6.254, 7.214, 7.413], [1.741, 4.373, 7.616], [5.177, 9.977, 10.536], [2.642, 1.789, 8.87], [10.234, 10.46, 6.898], [1.147, 2.11, 0.542], [6.408, 7.326, 0.879], [0.426, 0.408, 2.895], [9.517, 3.243, 1.499], [5.345, 3.381, 6.64], [7.054, 3.485, 8.979], [7.404, 9.452, 5.778], [6.689, 5.191, 4.953], [1.295, 5.904, 5.084], [1.843, 8.748, 6.049], [9.655, 4.648, 4.296], [8.926, 5.757, 0.073], [5.852, 10.861, 2.477], [3.62, 6.297, 9.107], [3.496, 3.571, 1.814]]}}, "structure_relaxed_by_dft": {"cubic_cell_side_angstrom": 10.938, "positions_angstrom": {"Al": [[3.942, 4.713, 4.336], [5.472, 1.186, 8.621], [2.408, 8.56, 0.283], [2.608, 9.788, 8.764], [8.419, 0.729, 2.859], [9.744, 4.147, 7.406]], "Mg": [[6.671, 1.623, 5.002], [2.434, 6.615, 2.201], [6.525, 2.061, 0.729]], "O": [[7.934, 8.436, 4.602], [1.47, 4.618, 6.012], [1.278, 9.185, 9.831], [2.454, 0.393, 8.058], [2.622, 3.046, 7.849], [8.607, 1.615, 4.403], [8.179, 5.298, 4.32], [4.149, 4.925, 9.818], [9.9, 10.697, 3.013], [9.891, 3.526, 5.562], [4.118, 4.155, 5.983], [10.224, 1.101, 6.461], [3.055, 7.247, 10.264], [10.92, 3.217, 0.709], [1.808, 10.521, 3.085], [9.43, 5.806, 6.93], [5.004, 3.432, 0.963], [10.356, 10.411, 8.533], [0.298, 4.041, 8.215], [1.023, 8.017, 1.369], [6.703, 10.699, 5.096], [7.391, 10.094, 2.523], [3.542, 9.811, 10.393], [3.258, 8.498, 2.015], [5.814, 8.584, 0.092], [6.707, 7.693, 2.428], [10.229, 6.358, 0.777], [5.484, 5.451, 3.919], [5.7, 10.469, 9.116], [9.24, 5.58, 9.452], [8.775, 9.817, 6.579], [6.467, 1.365, 2.862], [8.575, 1.888, 1.469], [6.474, 6.093, 6.255], [0.522, 0.832, 1.328], [5.395, 6.084, 0.889], [10.206, 7.841, 8.524], [7.788, 6.886, 0.221], [5.475, 1.767, 6.894], [1.415, 1.843, 9.926], [3.789, 3.292, 3.358], [1.154, 7.29, 5.827], [0.55, 9.764, 6.147], [9.901, 8.957, 10.896], [2.587, 5.899, 4.072], [6.297, 8.662, 6.683], [10.853, 5.695, 4.214], [2.563, 2.365, 1.247], [6.563, 3.586, 5.472], [9.359, 8.174, 2.399], [6.727, 2.021, 9.608], [2.449, 5.736, 8.128], [6.721, 4.473, 10.247], [8.401, 3.382, 8.157], [9.783, 3.666, 3.024], [2.933, 4.978, 1.456], [7.585, 7.203, 8.327], [2.829, 8.944, 4.749], [5.577, 0.103, 0.842], [4.535, 10.348, 3.224], [2.689, 8.735, 7.408], [4.098, 1.756, 9.513], [5.86, 4.027, 7.999], [4.898, 6.958, 8.282], [8.592, 4.376, 0.845], [0.357, 1.613, 4.048]], "Si": [[10.36, 7.926, 1.152], [9.112, 6.675, 8.238], [7.933, 8.552, 3.02], [10.056, 1.896, 5.072], [5.261, 4.752, 10.936], [10.623, 9.105, 9.448], [3.09, 9.553, 3.269], [6.245, 7.214, 7.404], [1.737, 4.371, 7.607], [5.178, 9.971, 10.534], [2.634, 1.779, 8.849], [10.221, 10.462, 6.904], [1.148, 2.094, 0.537], [6.401, 7.319, 0.89], [0.431, 0.405, 2.897], [9.514, 3.235, 1.491], [5.337, 3.388, 6.633], [7.047, 3.498, 8.97], [7.39, 9.459, 5.777], [6.676, 5.196, 4.938], [1.292, 5.898, 5.072], [1.838, 8.736, 6.053], [9.643, 4.646, 4.285], [8.914, 5.748, 0.07], [5.851, 10.852, 2.486], [3.617, 6.29, 9.104], [3.499, 3.547, 1.809]]}}, "run_times": ["melt and quench on the learned potential PET-MAD-S 1.6 (with VASP's single points, to correct its pressure), 6 runs (97 to 102 atoms): 5,242 to 6,284 s each on 4 vCPUs (AMD EPYC).", "r²SCAN+rVV10 relaxation in VASP, 6 runs (97 to 102 atoms): 284 to 749 s each on 16 vCPUs (AMD EPYC).", "r²SCAN response to a field in VASP, 4 runs (97 to 102 atoms): 916 to 1,672 s each on 16 vCPUs (AMD EPYC).", "r²SCAN+rVV10 force constants in VASP, 4 runs (97 to 102 atoms): 480 to 883 s each on 16 vCPUs (AMD EPYC).", "r²SCAN+rVV10 elastic constants in VASP, 6 runs (97 to 102 atoms): 467 to 1,042 s each on 16 vCPUs (AMD EPYC, Intel Xeon).", "HSE06 levels in VASP, 4 runs (97 to 102 atoms): 107 to 181 s each on 16 vCPUs (AMD EPYC, Intel Xeon).", "r²SCAN optical spectrum in VASP, 4 runs (97 to 102 atoms): 346 to 721 s each on 16 vCPUs (AMD EPYC, Intel Xeon).", "r²SCAN response to a field in VASP (again, by damped steps, as the Born charges had missed their sum rule), 2 runs (99 to 102 atoms): 2,474 to 2,705 s each on 16 vCPUs (AMD EPYC)."]}